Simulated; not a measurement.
{"film": "amorphous In–Ga–Zn oxide (In:Ga:Zn = 2:1:3)", "defect": "an oxygen vacancy", "method": "Plane-wave PAW DFT in VASP 6.6.1, with the potentials In_d, Ga_d_GW, Zn, O and H, at 450 eV, in a periodic amorphous cell of about 72 metal atoms, made self-consistent at the one k-point (¼, ¼, ¼). Each run begins with a rough one in PBEsol, which in a charged cell gives a BRMIX warning, as it starts from neutral atoms. Every run is a single point at a structure that r²SCAN relaxed in our DFT code, in a cell that a learned potential had quenched. A defect's structure is a minimum from a search about one site. It needn't be the lowest there, nor its charge the stable one. The cell has one defect for about 100 O, and a uniform background cancels any charge. Its O are matched to the perfect film's by the least movement, which also names any vacant site, and a distance from the defect is from the nearest of that site and its H. r²SCAN and LAK are meta-GGAs, and HSE06 is a screened hybrid. A shift is a core electron's binding energy, as XPS sees it, less its element's mean in the perfect cell. An initial-state shift has no hole, and is that of the depth of r²SCAN's 1s level, for the metals too. A shift with the hole comes from the cost in total energy of taking an electron from one atom's O 1s, In 3d, Ga 2p or Zn 2p shell and out of the cell, while the valence electrons relax, without spin, and the atoms and the other core electrons are held. That cost less the 1s level's depth is set against its mean over eight O, or two atoms of that metal, drawn at random from the perfect cell, and the difference is added to the initial-state shift. A defect's cell is aligned with the perfect one on the levels of the half of the atoms that lie furthest from the defect. The atoms described are any hydroxyl's O, the nearest metal to any H on metal and, where electrons are trapped, the nearby metal or pair of metals whose spheres gain most s electrons in r²SCAN. Beside an H, those must also match the metals that hold the electrons in our DFT code. If that leaves no O or no metal, the most changed one is added, which is that within 4 Å whose 1s level the defect moves most, up or down. In, Ga and Zn count as bonded to O within 2.65, 2.35 and 2.5 Å, and to H within 2.45, 2.2 and 2.25, and H to O within 1.3.", "film's_making": "The film is modelled by 7 cubic, periodic and stoichiometric cells of 162 atoms, with no surface and no hydrogen of their own. A learned potential cooled each from a melt, at 10 K/ps from 1,900 to 700 K, at no pressure. 3 more of this film's cells were dropped for beginning to crystallise. r²SCAN relaxed the cells to zero pressure, though a cube keeps a shear stress of about 1 GPa, and aged them: it put a vacancy (neutral, and +2) or a proton at each O, or a hydride beside each metal atom, relaxed, undid that and relaxed again, and kept any form that was over 0.04 eV lower with no O–O or metal–metal bond. A wider search can still find lower ones. A sputtered or ALD film isn't made so, and its structure may differ.", "known_errors": "An initial-state shift can have the wrong sign beside a defect: in our first 450 or so defects, r²SCAN's hole added 0.4 to 1.0 eV at a hydroxyl, and took 0.3 to 1.0 eV from a metal with trapped electrons, 0.2 ± 0.1 from a hydride's metal and 0.1 ± 0.2 from an O beside a vacancy. Beside a charged defect that was alone, with no free carriers, the shifts would be roughly 0.2 eV higher for each positive charge and lower for each negative one, which can be 100% of them, and that isn't added. The few drawn atoms leave the zero of the shifts with a hole unsure by about 0.04 eV, or 8% of a shift of 0.5 eV. In five defects' cells, a cutoff of 600 eV or four k-points moved r²SCAN's shifts by at most 0.01 eV, or 2% of their mean size. Between gases, such shifts were within about 5% of those of PySCF with all electrons, though each metal had only two or three gases. No larger cell was tried, and no second code has repeated a film.", "lab_check": "Against hydroxyls' measured O 1s shifts in eight crystalline hydroxides and oxyhydroxides, r²SCAN's were 14% (0.16 eV) off on average, mostly too small, which passes our bar of 25%. LAK's and HSE06's were 12% off. In amorphous InGaZnO₄, ZnGa₂O₄ and ZnAl₂O₄, seven separations of O 1s from a metal's line, less the same in that metal's own oxide, were 92% (0.23 eV) off in r²SCAN, which misses that bar, though the sources themselves scatter by 0.1 to 0.3 eV. The shifts of metal–metal bonds in GaSe and InSe had the right sign and were 33% too small, but are too few for a test. No shift at a vacancy or a hydride was checked.", "series": "XPS shifts: oxygen vacancies in amorphous In–Ga–Zn oxide (In:Ga:Zn = 2:1:3)", "cell": {"name": "cell 1, site 143, from a later search", "atoms_with_no_defect": "In24 Ga12 Zn36 O90", "side_Å": 12.56, "film's_density_g/cm³": 6.06}, "charge": "+2", "metals_about_the_vacant_site_in_the_perfect_film": "InZn3", "atoms_within_4_Å_of_the_defect_or_described_below,_by_their_numbers_in_this_cell,_xyz_in_Å": "the vacant site: 0.00 0.00 0.00; Zn 46: -0.19 0.48 -1.87; O 99: -1.12 1.60 -0.56; Zn 50: -0.17 1.51 1.39; O 81: 1.66 -0.07 -1.39; O 85: 1.53 0.31 1.60; In 1: -0.87 -2.38 -0.26; Zn 43: 2.44 -0.75 0.23; O 119: -0.49 -1.51 -2.14; O 132: 1.37 -2.45 -0.20; O 126: -1.90 0.63 2.00; O 139: -2.63 -1.31 0.17; Zn 38: 0.97 -1.33 2.58; O 118: -0.58 -2.38 1.88; In 0: -2.98 0.82 0.11; Zn 58: 1.47 -2.01 -2.14; Zn 59: 2.48 1.56 -1.80; O 72: -0.05 3.54 1.09; O 159: 0.36 1.80 3.31; O 79: 1.03 2.40 -2.84; O 91: -1.42 0.67 -3.54; In 12: -1.95 -1.29 3.13", "atoms": [{"line": "O 1s of atom 79", "is": "the most changed O within 4 Å", "neighbours_(and_how_many_O_each_metal_has)": "Zn at 1.94 Å (4 O), Zn at 1.97 Å (4 O), In at 2.08 Å (5 O), Zn at 2.47 Å (5 O)", "from_the_defect_Å": 3.86, "in_the_perfect_film": "Zn at 1.95 Å (4 O), Zn at 1.99 Å (4 O), Zn at 2.08 Å (4 O), In at 2.27 Å (6 O)", "moved_from_there_Å": 0.36, "initial-state_shift_in_r²SCAN_eV": -0.47, "of_which_the_change_from_the_perfect_film_eV": -0.64, "shift_with_the_hole_eV": {"r²SCAN": -0.58, "LAK": -0.61, "HSE06": -0.6}}, {"line": "Zn 2p of atom 59", "is": "the most changed metal within 4 Å", "neighbours": "O at 1.87, 1.94, 1.97 and 2.03 Å; nearest metal Zn at 2.77 Å", "from_the_defect_Å": 3.44, "in_the_perfect_film": "O at 1.88, 1.95, 2.01 and 2.07 Å; nearest metal Zn at 2.71 Å", "moved_from_there_Å": 0.44, "initial-state_shift_in_r²SCAN_eV": -0.3, "of_which_the_change_from_the_perfect_film_eV": -0.59, "shift_with_the_hole_eV": {"r²SCAN": -0.39, "LAK": -0.43, "HSE06": -0.39}}], "other_atoms_within_4_Å": {"columns": "the atom (and its neighbours), its distance from the defect in Å, its initial-state shift in r²SCAN, and the change in that from the perfect film, in eV", "rows": ["Zn 46 (5 O, was 4 O) 1.94 -0.24 -0.20", "O 99 (In2Zn2, was In3Zn) 2.03 0.23 0.27", "Zn 50 (5 O) 2.06 -0.25 0.29", "O 81 (Zn4, was InZn3) 2.17 -0.61 0.12", "O 85 (GaZn3) 2.23 0.28 0.23", "In 1 (5 O, was 6 O) 2.54 -0.29 0.39", "Zn 43 (4 O, was 5 O) 2.57 -0.27 0.15", "O 119 (In2Zn2) 2.66 -0.33 -0.10", "O 132 (InZn3) 2.82 -0.02 0.25", "O 126 (In3Zn) 2.83 0.23 0.35", "O 139 (In2Ga) 2.94 -0.25 0.17", "Zn 38 (4 O) 3.06 0.31 -0.10", "O 118 (In2Zn2) 3.09 0.46 0.24", "In 0 (6 O) 3.10 -0.18 -0.24", "Zn 58 (4 O, was 5 O) 3.29 -0.20 0.05", "O 72 (InZn2) 3.70 -0.23 -0.34", "O 159 (InGaZn2, was In2Zn2) 3.79 -0.83 -0.15", "O 91 (In2Zn2, was In3Zn) 3.87 0.01 0.21", "In 12 (6 O) 3.90 0.17 0.11"]}, "initial-state_shifts_in_r²SCAN_of_the_cell's_89_O": {"mean_change_from_the_perfect_film_of_the_12_within_4_Å_eV": 0.05, "greatest_eV": {"here": 0.76, "at_the_same_sites_in_the_perfect_film": 0.59}, "number_over_+0.8_eV": {"here": 0, "at_the_same_sites_in_the_perfect_film": 0}}, "rough_addition_to_the_shifts_beside_the_defect_if_it_were_alone,_with_no_background_or_free_carriers,_as_a_point_charge_in_the_film's_calculated_static_permittivity_eV": 0.37, "mean_seconds_for_one_hole_on_16_vCPUs,_with_the_last_two_starting_from_r²SCAN's_orbitals": {"the start in PBEsol": 228, "r²SCAN": 661, "LAK": 626, "HSE06": 2840}, "run_times": ["r²SCAN ground state, with core levels and field gradients, in VASP, 2 runs (161 to 162 atoms): 613 to 709 s each on 16 vCPUs (AMD EPYC).", "single points with a core hole in r²SCAN, then LAK, then HSE06, in VASP, 2 runs (161 atoms): 3,828 to 4,886 s each on 16 vCPUs (AMD EPYC).", "LAK ground state, with core levels and field gradients, in VASP (161 atoms): 1,227 s on 16 vCPUs (AMD EPYC).", "HSE06 ground state, with core levels and field gradients, in VASP (161 atoms): 2,689 s on 16 vCPUs (Intel Xeon)."]}